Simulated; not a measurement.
{"formula": "HgFeNpO6", "space_group": "P4_2nm", "property": "band gap", "method": {"name": "HSE06, without phonons or spin–orbit coupling", "program": "dft", "known_error": "In our tests on 44 magnetic insulators of 3d metals, HSE06 missed the measured gap, mostly an edge of absorption, by 0.7 eV on average, and was usually too wide."}, "notes": ["Whether the gap is direct is judged in the zone of the magnetic cell, which is twice as large as the crystal's primitive cell and folds its bands.", "Spin–orbit coupling, which is left out, may narrow this gap, as it does those of UO₃'s forms by 0.4 to 1.0 eV (Wei et al., 2025).", "Without it, HSE06's gaps for four of those are 0.3 to 1.3 eV wider than the measured ones.", "HSE06 with spin–orbit coupling isn't set up here for magnets.", "The remaining notes are on the crystal's structure and ground state.", "The ground state's band edges weren't searched for again with spin–orbit coupling, so its gap with that may be too wide. The ground state's two gaps alone don't show whether spin–orbit coupling has inverted the bands.", "r²SCAN+U can choose the wrong magnetic order, or give one to a crystal that really has none."], "values": {"band_gap_eV": 2.04, "gap_type": "direct", "least_direct_gap_eV": 2.04, "band_gap_with_spin_orbit_eV": null, "sizes_of_the_largest_moments_within_atomic_spheres_μB": {"Fe": 3.98, "O": 0.11}}, "structure": {"cell": {"a": 4.878, "c": 9.849}, "sites": [["Hg", "2a", 0, 0, 0], ["Fe", "2a", 0, 0, 0.3396], ["Np", "2a", 0, 0, 0.6712], ["O", "4c", 0.1797, 0.1797, 0.5018], ["O", "4c", 0.2167, 0.2167, 0.1882], ["O", "4c", 0.2175, 0.2175, 0.8123]], "relaxed_in": "r²SCAN+U (U = 2.5 eV on Fe)", "starting_structure": "a calculated one from the Alexandria database"}, "ground_state": {"method": "r²SCAN+U", "program": "dft", "energy_above_hull_meV_per_atom": 115, "band_gap_eV": 0.66, "band_gap_with_spin_orbit_eV": 0.42, "magnetic_order": "antiferromagnetic"}, "run_times": {"this_property": ["HSE06 single point with band energies (36 atoms, 3×3×3 k-mesh, bands at 4 k-points, spin-polarised): 12 min on 32 vCPUs (Intel Xeon)."]}}